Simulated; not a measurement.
{"formula": "C6H17Ag2N3O5S2", "space_group": "P2_1", "property": "electric field gradients and quadrupole couplings", "method": {"name": "r²SCAN+rVV10", "program": "dft", "known_error": "In our tests on 74 crystals, 83 quadrupole couplings of various elements lay typically 10% from the measured ones, and within 25% four times in five, though small ones can be far off."}, "notes": ["The gradients are for atoms at rest. Vzz is the tensor's principal value of largest size. A coupling is the size of eQVzz/h, for the isotope's tabulated quadrupole moment Q (Stone, IAEA, INDC(NDS)-0833, 2021). A site's number counts its element's sites in the structure's order.", "Our tests had no ²H, and no ¹⁴N in a molecule. Where water or a CH₃, NH₃ or NH₄ group turns, a measured coupling is an average, and can be far smaller.", "The remaining notes are on the crystal's structure and ground state.", "r²SCAN+rVV10 puts Cu's and Ag's filled d levels too high, so such a compound's gap is typically 0.6 to 1.1 eV too narrow, and can close."], "caution": "Some of these results are doubtful; see the notes after them.", "structure": {"cell": {"a": 9.131, "b": 4.695, "c": 16.043, "beta": 105.31}, "sites": [["Ag", "2a", 0.0942, -0.0038, 0.022], ["Ag", "2a", 0.3829, 0.6706, 0.0074], ["C", "2a", 0.1092, 0.4785, 0.2825], ["C", "2a", 0.1472, 0.5664, 0.1991], ["C", "2a", 0.2507, 0.3535, 0.3463], ["C", "2a", 0.2809, 0.7851, 0.7088], ["C", "2a", 0.3626, 0.8266, 0.805], ["C", "2a", 0.4852, 0.1711, 0.1803], ["O", "2a", 0.0519, 0.0366, 0.5376], ["O", "2a", 0.183, 0.594, 0.6889], ["O", "2a", 0.2838, 0.1025, 0.3296], ["O", "2a", 0.3213, 0.5052, 0.4074], ["O", "2a", 0.324, 0.9386, 0.6543], ["N", "2a", 0.0562, 0.7243, 0.3243], ["N", "2a", 0.2716, 0.7229, 0.8607], ["N", "2a", 0.4288, 0.4341, 0.5836], ["H", "2a", 0.0081, 0.8543, 0.5126], ["H", "2a", 0.0397, 0.3192, 0.7136], ["H", "2a", 0.0193, 0.3184, 0.2689], ["H", "2a", 0.0302, 0.6613, 0.381], ["H", "2a", 0.1429, 0.8755, 0.3373], ["H", "2a", 0.1543, -0.0086, 0.574], ["H", "2a", 0.1793, 0.3768, 0.1689], ["H", "2a", 0.1859, 0.8636, 0.8598], ["H", "2a", 0.2198, 0.5373, 0.8364], ["H", "2a", 0.2415, 0.7175, 0.2132], ["H", "2a", 0.3712, 0.6087, 0.5973], ["H", "2a", 0.385, 0.0537, 0.818], ["H", "2a", 0.3983, 0.2563, 0.6125], ["H", "2a", 0.4018, 0.4126, 0.5171], ["H", "2a", 0.4213, 0.265, 0.2219], ["H", "2a", 0.4556, 0.9751, 0.3906], ["H", "2a", 0.4949, 0.4471, 0.8015], ["S", "2a", 0.016, 0.2367, 0.8764], ["S", "2a", 0.3704, 0.1827, 0.0679]], "relaxed_in": "r²SCAN+rVV10", "starting_structure": "a measured one from the Crystallography Open Database"}, "values": {"sites": {"Ag1": {"Vzz_1e21_V_per_m2": 13.2, "asymmetry": 0.55}, "Ag2": {"Vzz_1e21_V_per_m2": 9.97, "asymmetry": 0.6}, "C1": {"Vzz_1e21_V_per_m2": 3.26, "asymmetry": 0.21}, "C2": {"Vzz_1e21_V_per_m2": 2.49, "asymmetry": 0.69}, "C3": {"Vzz_1e21_V_per_m2": 3.73, "asymmetry": 0.16}, "C4": {"Vzz_1e21_V_per_m2": 3.9, "asymmetry": 0.33}, "C5": {"Vzz_1e21_V_per_m2": 1.78, "asymmetry": 0.32}, "C6": {"Vzz_1e21_V_per_m2": 2.54, "asymmetry": 0.46}, "O1": {"Vzz_1e21_V_per_m2": -12.2, "asymmetry": 0.82, "isotope": "17O", "quadrupole_coupling_size_MHz": 7.57, "highest_NQR_line_MHz": 2.06}, "O2": {"Vzz_1e21_V_per_m2": -13.4, "asymmetry": 0.31, "isotope": "17O", "quadrupole_coupling_size_MHz": 8.29, "highest_NQR_line_MHz": 2.44}, "O3": {"Vzz_1e21_V_per_m2": -12.4, "asymmetry": 0.58, "isotope": "17O", "quadrupole_coupling_size_MHz": 7.68, "highest_NQR_line_MHz": 2.18}, "O4": {"Vzz_1e21_V_per_m2": -13.3, "asymmetry": 0.36, "isotope": "17O", "quadrupole_coupling_size_MHz": 8.25, "highest_NQR_line_MHz": 2.42}, "O5": {"Vzz_1e21_V_per_m2": -12.0, "asymmetry": 0.71, "isotope": "17O", "quadrupole_coupling_size_MHz": 7.46, "highest_NQR_line_MHz": 2.07}, "N1": {"Vzz_1e21_V_per_m2": 2.42, "asymmetry": 0.42, "Vzz_axis": "towards a neighbouring C", "isotope": "14N", "quadrupole_coupling_size_MHz": 1.19, "highest_NQR_line_MHz": 1.02}, "N2": {"Vzz_1e21_V_per_m2": -7.0, "asymmetry": 0.39, "Vzz_axis": "at 66° to the line to its nearest atom, an H", "isotope": "14N", "quadrupole_coupling_size_MHz": 3.46, "highest_NQR_line_MHz": 2.93}, "N3": {"Vzz_1e21_V_per_m2": -0.81, "asymmetry": 0.52, "Vzz_axis": "towards a neighbouring H", "isotope": "14N", "quadrupole_coupling_size_MHz": 0.403, "highest_NQR_line_MHz": 0.355}, "H1": {"Vzz_1e21_V_per_m2": 3.23, "asymmetry": 0.12, "isotope": "2H", "quadrupole_coupling_size_MHz": 0.223, "highest_NQR_line_MHz": 0.174}, "H2": {"Vzz_1e21_V_per_m2": 3.0, "asymmetry": 0.03, "isotope": "2H", "quadrupole_coupling_size_MHz": 0.207, "highest_NQR_line_MHz": 0.157}, "H3": {"Vzz_1e21_V_per_m2": 2.61, "asymmetry": 0.06, "isotope": "2H", "quadrupole_coupling_size_MHz": 0.18, "highest_NQR_line_MHz": 0.138}, "H4": {"Vzz_1e21_V_per_m2": 2.39, "asymmetry": 0.05, "isotope": "2H", "quadrupole_coupling_size_MHz": 0.165, "highest_NQR_line_MHz": 0.126}, "H5": {"Vzz_1e21_V_per_m2": 2.41, "asymmetry": 0.07, "isotope": "2H", "quadrupole_coupling_size_MHz": 0.166, "highest_NQR_line_MHz": 0.128}, "H6": {"Vzz_1e21_V_per_m2": 3.22, "asymmetry": 0.11, "isotope": "2H", "quadrupole_coupling_size_MHz": 0.223, "highest_NQR_line_MHz": 0.173}, "H7": {"Vzz_1e21_V_per_m2": 2.72, "asymmetry": 0.02, "isotope": "2H", "quadrupole_coupling_size_MHz": 0.188, "highest_NQR_line_MHz": 0.142}, "H8": {"Vzz_1e21_V_per_m2": 3.25, "asymmetry": 0.12, "isotope": "2H", "quadrupole_coupling_size_MHz": 0.225, "highest_NQR_line_MHz": 0.175}, "H9": {"Vzz_1e21_V_per_m2": 3.45, "asymmetry": 0.12, "isotope": "2H", "quadrupole_coupling_size_MHz": 0.238, "highest_NQR_line_MHz": 0.186}, "H10": {"Vzz_1e21_V_per_m2": 2.71, "asymmetry": 0.04, "isotope": "2H", "quadrupole_coupling_size_MHz": 0.187, "highest_NQR_line_MHz": 0.142}, "H11": {"Vzz_1e21_V_per_m2": 2.91, "asymmetry": 0.04, "isotope": "2H", "quadrupole_coupling_size_MHz": 0.201, "highest_NQR_line_MHz": 0.153}, "H12": {"Vzz_1e21_V_per_m2": 2.69, "asymmetry": 0.05, "isotope": "2H", "quadrupole_coupling_size_MHz": 0.186, "highest_NQR_line_MHz": 0.142}, "H13": {"Vzz_1e21_V_per_m2": 2.84, "asymmetry": 0.02, "isotope": "2H", "quadrupole_coupling_size_MHz": 0.197, "highest_NQR_line_MHz": 0.148}, "H14": {"Vzz_1e21_V_per_m2": 2.64, "asymmetry": 0.02, "isotope": "2H", "quadrupole_coupling_size_MHz": 0.182, "highest_NQR_line_MHz": 0.137}, "H15": {"Vzz_1e21_V_per_m2": 2.76, "asymmetry": 0.04, "isotope": "2H", "quadrupole_coupling_size_MHz": 0.191, "highest_NQR_line_MHz": 0.145}, "H16": {"Vzz_1e21_V_per_m2": 2.31, "asymmetry": 0.04, "isotope": "2H", "quadrupole_coupling_size_MHz": 0.16, "highest_NQR_line_MHz": 0.121}, "H17": {"Vzz_1e21_V_per_m2": 2.75, "asymmetry": 0.03, "isotope": "2H", "quadrupole_coupling_size_MHz": 0.19, "highest_NQR_line_MHz": 0.144}, "S1": {"Vzz_1e21_V_per_m2": 18.2, "asymmetry": 0.29, "isotope": "33S", "quadrupole_coupling_size_MHz": 30.6, "highest_NQR_line_MHz": 15.5}, "S2": {"Vzz_1e21_V_per_m2": 16.9, "asymmetry": 0.47, "isotope": "33S", "quadrupole_coupling_size_MHz": 28.4, "highest_NQR_line_MHz": 14.7}}}, "ground_state": {"method": "r²SCAN+rVV10", "program": "dft", "energy_above_hull_meV_per_atom": 98, "magnetic_order": "none"}, "notes_on_the_results": {"notes": ["By Löwdin's projections, N1's p orbital along the axis of Vzz holds 1.27 electrons, and the two across it 1.42 each on average; N2's p orbital along the axis of Vzz holds 1.71 electrons, and the two across it 1.27 each on average; N3's p orbital along the axis of Vzz holds 1.44 electrons, and the two across it 1.41 each on average. These counts move charge from anions to cations, so they compare only between sites with like neighbours, and to about 0.03 electron. In our tests such counts followed large changes of a gradient, but not always those of about 10%.", "Where the asymmetry is near 1, Vzz's sign and axis say little."]}, "run_times": {"this_property": ["r²SCAN+rVV10 single point with electric field gradients (70 atoms, 60 k-points): 33 s on 16 vCPUs (AMD EPYC).", "r²SCAN+rVV10 single point (70 atoms, 60 k-points): 52 s on 16 vCPUs (AMD EPYC).", "Together these used 23 vCPU-minutes."]}}